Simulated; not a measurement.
{"formula": "ZrSi2", "space_group": "Cmcm", "property": "the elastic constants, and the bulk, shear and Young's moduli, in a hybrid", "method": {"name": "small strains in a hybrid, starting from the crystal as relaxed in HSEsol", "program": "dft", "run_in": "HSEsol", "as_run": ["The DFT code strained the relaxed crystal in HSEsol. Its stresses are corrected for a coarse k-mesh by runs of r²SCAN. r²SCAN has next to no gap there, so that correction is rough. In our tests of HSE06 on six metals, a third fewer k-points along each axis of the coarse mesh moved the bulk modulus by up to 1% and the shear modulus by up to 17%."], "by_quantity": ["elastic constant C₁₁, elastic constant C₁₂, elastic constant C₁₃, elastic constant C₃₃, elastic constant C₄₄, elastic constant C₆₆, isotropic Poisson's ratio, isotropic shear modulus, isotropic Young's modulus: HSEsol; perhaps far from converged in the k-mesh"], "in_general": "The crystal is strained slightly along each independent direction, in the hybrid that relaxed it and its own magnetic order. Each cell's atoms are relaxed on a coarse k-mesh, and r²SCAN's change of stress on a fine one corrects for that, except in a magnetic or correlated insulator, or where a strain nearly closes r²SCAN's gap. The moduli are Hill's means at 0 K. The DFT code relaxes the crystal and each strained cell's atoms, and gives the stresses. Our own scripts combine them and fit the constants.", "caveats": ["A hybrid's shear constants of a metal may be far from converged on this k-mesh, and any instability may be the mesh's. In one test in PBE0, C₁₁ − C₁₂ ran from −29 to +86 GPa over five meshes.", "Those differ slightly, which adds to the error of any difference between the runs, and can by itself fail a check."]}, "values": {"bulk_modulus_in_GPa": 143, "shear_modulus_in_GPa": 111, "Young's_modulus_in_GPa": 264}, "structure": {"cell": {"a": 3.667, "b": 14.613, "c": 3.637}, "sites": [["Zr", "4c", 0, 0.1054, 0.25], ["Si", "4c", 0, 0.4467, 0.25], ["Si", "4c", 0, 0.7496, 0.25]], "relaxed_in": "HSEsol", "starting_structure": "a measured one from the Crystallography Open Database"}, "notes_on_the_results": {"notes": ["The DFT code strained the relaxed crystal in HSEsol. Its stresses are corrected for a coarse k-mesh by runs of r²SCAN. r²SCAN has next to no gap there, so that correction is rough. In our tests of HSE06 on six metals, a third fewer k-points along each axis of the coarse mesh moved the bulk modulus by up to 1% and the shear modulus by up to 17%.", "Elastic constants in GPa (atoms relaxed under strains of about 2%, x along a and y in the plane of a and b): C₁₁ = 268, C₁₂ = 85.9, C₁₃ = 99.8, C₂₂ = 206, C₂₃ = 71.0, C₃₃ = 322, C₄₄ = 123, C₅₅ = 142, C₆₆ = 127.", "A polycrystal, by Hill's mean: bulk modulus 143 GPa, shear modulus 111 GPa, Young's modulus 264 GPa, Poisson's ratio 0.19.", "Held at the hybrid's lattice and not its own, and with its atoms relaxed, r²SCAN gives a bulk modulus of 147 GPa and a shear modulus of 110 GPa."]}, "run_times": {"this_calculation": ["r²SCAN relaxation in a fixed cell for the elastic constants, 7 runs (6 atoms, 6,156 k-points): from 69 s (5 steps) to 2.7 min (6 steps) on 16 vCPUs, summing to 15 min.", "HSEsol relaxation in a fixed cell for the elastic constants, 6 runs (6 atoms, 189 k-points): from 2.0 min (4 steps) to 2.5 min (5 steps) on 16 vCPUs, summing to 14 min.", "r²SCAN single point for the elastic constants, 6 runs (6 atoms, 189 k-points): 4 to 5 s each on 4 vCPUs (AMD EPYC), summing to 29 s.", "r²SCAN single point for the elastic constants, 6 runs (6 atoms, 6,156 k-points): 14 to 57 s each on 16 vCPUs, summing to 2.6 min.", "Together these used 8.5 vCPU-hours."]}}